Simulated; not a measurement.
{"formula": "Rb2NaAl6F21", "space_group": "C2", "property": "point defect", "of": {"defect": "Al vacancy", "site": ["Al", "4c", 0.1867, 0.716, 0.307]}, "method": {"name": "r²SCAN supercell at one k-point, searched from several starting structures in PBEsol, corrected for its size, and set against HSE06's band edges", "program": "VASP 6.6.1, with our DFT code for the band edges and the permittivity, and pydefect 0.10.1 for the correction"}, "notes": ["Charges from +3 to −3 were calculated, in a supercell of 90 atoms whose images lie 10.1 Å apart. There, at one mean-value k-point, away from Γ, VASP relaxed 66 defect structures with PBEsol, and then, with r²SCAN, the best at each charge that the defect held. A relaxation stops, often at its first step in the second functional, once it is predicted to gain under 4 meV more in the first or 8 meV in the second, and that gain is counted. One that runs out of steps may have up to 50 meV left. The size correction (after Kumagai and Oba) uses a static permittivity taken as 4.8 to 11.6 by axis. In our DFT code's perturbation theory with r²SCAN a polar vibration is imaginary, at 26i cm⁻¹, so the crystal has no static permittivity of its own, and that vibration is taken as real and very soft. Of two sites it is on the one that is lowest at a charge of −3, by 0.44 eV in PBEsol. Its other charges were started only there, and on another site its levels may differ.", "Only the nearest neighbours are listed, so longer bonds may be left out.", "The remaining notes are on the crystal's structure and ground state.", "The gap of a halide in r²SCAN is typically 25 to 35% too narrow, by our tests."], "caution": "Some of these results are doubtful; see the notes after them.", "structure": {"cell": {"a": 12.044, "b": 6.975, "c": 10.149, "beta": 113.2}, "sites": [["Rb", "4c", 0.1368, 0, 0.9067], ["Na", "2a", 0, 0.4787, 0], ["Al", "4c", 0.0635, 0.4651, 0.6909], ["Al", "4c", 0.1867, 0.2154, 0.31], ["Al", "4c", 0.1867, 0.716, 0.307], ["F", "2b", 0, 0.5127, 0.5], ["F", "4c", 0.0347, 0.6489, 0.2861], ["F", "4c", 0.0526, 0.2839, 0.3397], ["F", "4c", 0.1075, 0.2239, 0.1252], ["F", "4c", 0.1231, 0.4222, 0.8757], ["F", "4c", 0.1402, 0.717, 0.12], ["F", "4c", 0.1454, 0.9647, 0.3118], ["F", "4c", 0.1603, 0.2833, 0.6641], ["F", "4c", 0.1754, 0.6495, 0.712], ["F", "4c", 0.2308, 0.4656, 0.3133], ["F", "4c", 0.2305, 0.7045, 0.4989]], "relaxed_in": "r²SCAN", "starting_structure": "a measured one from the Crystallography Open Database"}, "values": {"stable_charges": null, "transition_levels": null, "formation_energy_with_fermi_level_at_valence_band_top_eV": null, "formation_energy_with_fermi_level_in_mid_gap_eV": null}, "ground_state": {"method": "r²SCAN", "program": "our DFT code", "energy_above_hull_meV_per_atom": 1, "magnetic_order": "none"}, "notes_on_the_results": {"notes": ["By its imaginary polar vibration the perfect crystal would distort at 0 K, and these numbers are for the undistorted form.", "The band edges are HSE06's, by our DFT code, 9.6 eV apart. Aligned by the mean electrostatic potential, HSE06's valence-band top lies 1.14 eV below r²SCAN's, and its conduction-band bottom 0.19 eV above r²SCAN's, whose gap is 8.24 eV with the supercell's settings. Unless it is said below, a deep level stays put while those edges move, so its depth changes by that edge's shift.", "The defect's levels aren't settled, since at a charge of +2, +1, 0, −1 and −2 a run didn't finish or didn't settle.", "The study goes on without counting those runs of the defect, so none of the numbers below is settled. As the Fermi level rises through the gap, the defect's charge goes from 0 to −2, then −3. (0/−2) isn't settled: at a charge of −1, a state that holds its hole may be missing. The charge of 0 may not be stable at all, since the state at a charge of −1 may lie lower. (−2/−3) lies 6.08 eV above the valence-band top and 3.48 eV below the conduction-band bottom: its hole traps itself on a single F (one with 1 Na and 3 Rb neighbours). That comes from the closed shell's own orbital, counted from the band edge, which avoids the self-interaction that spreads such a carrier. This level moves with that edge, so HSE06's shift is no part of its depth.", "At a charge of −3, one F atom nearby moves 1.0 Å away from the site, and then has 1 Na at 2.15 Å and 3 Rb at 2.49 to 2.83 Å, while 2 other F atoms move 0.6 Å. At a charge of 0, with one unpaired electron and 83% of the atoms' spin on four F, one F atom nearby moves 2.0 Å, into the empty site, and then has 2 F at 1.68 Å. At a charge of −2 the defect has the trapped hole. 96% of its orbital is on one F. The F's bond to Na, of 2.15 Å, lengthens by 0.15 Å, and its 3 bonds to Rb, of 2.49 to 2.83 Å, lengthen by between 0.29 and 0.66 Å. The F moves 0.36 Å relative to those neighbours.", "Formation energy, not settled: 0.31 eV with the Fermi level in mid-gap (6.24 eV at the valence-band top and −12.73 eV at the conduction-band bottom), under the conditions of growth that favour the defect most, with a chemical potential, counted from the element at 0 K, of −12.21 eV for Al, in equilibrium with F₂ gas at 1000 K and 1 bar and solid AlF₃ from the Materials Project. Under the conditions that favour it least, it costs 12.21 eV more. Where the energy is below zero, the defect would form until it had moved the Fermi level. These energies put the crystal 1 meV per atom above its competing phases of other formulas, which is within the functional's error, so it is taken as level with them, which narrows the chemical potentials' range or fixes them.", "At a charge of −2 the defect can capture an electron from the conduction-band bottom, which frees 3.48 eV. Its luminescence isn't settled, since its levels aren't, so these numbers are only for information. The atoms then move, by 8.3 amu^½ Å in mass-weighted distance, and give 1.70 eV to phonons, so the emission peaks at 1.78 eV. Of that relaxation, 0.60 eV is the correction for the cell's size, mostly for the ions' polarisation beyond it. The motion and its forces are only those within the cell. By the forces that set off that motion, the phonons' mean energy is 35 meV, and so the Huang–Rhys factor is 49. That makes the band 0.58 eV wide at half its height in the cold, and 0.75 eV at 300 K. The two states' parabolas cross 0.47 eV up, which is the classical barrier to capture without light. Any error in HSE06's gap passes into these energies.", "At a charge of +3, +2, +1, 0, −1 and −2 at least one starting structure didn't settle, or rearranged the whole cell, and is left out. It didn't settle on every site, so a lower one may have been missed. At a charge of −1 or above, the vacancy's holes can bond the anions around it in many ways. So further starting structures brought those anions together, or moved one towards the empty site. The most promising new structures, if any, were also relaxed in r²SCAN, and count where it finds them clearly lower. A still lower one isn't ruled out. At a charge of +1, r²SCAN's own state would be stable. It is left out, since this method can't put a further hole's energy on the same footing as the trapped first one's, so the defect may well turn positive.", "These further numbers aren't settled. States at a charge of +2, +1 and −1 aren't counted, since this method can't put a further, loosely held hole on the same footing as the trapped first one. If they are counted, then by r²SCAN's own states, at +3, +2, +1, 0, −1 and −3, without the trapped one, (+2/+1) lies 0.83 eV above the valence-band top, (+1/0) lies 1.35 eV above the valence-band top, (0/−1) lies 2.37 eV above the valence-band top and (−1/−3) lies 3.67 eV above the valence-band top."], "on_the_method": {"known_error": "This sort of defect wasn't checked systematically, but donors' levels deeper than 0.1 eV were 0.4 eV from measured ones on average, and anion vacancies' 0.6 eV; formation energies were 0.5 eV off for Schottky and Frenkel pairs, nearly all in halides, and a like calculation of neutral oxygen vacancies was 0.8 eV off."}}, "run_times": {"this_property": ["Our DFT code, r²SCAN single point (30 atoms, 24 k-points): 17 s on 4 vCPUs (Intel Xeon).", "Our DFT code, HSE06 single point with band energies (30 atoms, 15 k-points, bands at 1 k-point): 96 s on 16 vCPUs (AMD EPYC).", "Our DFT code, r²SCAN single point with band energies (30 atoms, 63 k-points, bands at 4 k-points): 12 s on 16 vCPUs (AMD EPYC).", "Our DFT code, r²SCAN DFPT Γ-point phonons, permittivity and Born charges with their ground state (30 atoms, 24 k-points, further k-points of its own for the field's response): 72 s on 16 vCPUs (AMD EPYC).", "pydefect, finite-size charge corrections, 61 runs: 2 to 5 s each on 4 vCPUs, summing to 2.5 min.", "Its runs, timed or not, include those on the perfect crystal, and any on an element, but not those behind its hull of competing phases."]}}